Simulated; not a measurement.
{"formula": "La5Sn2C2", "space_group": "Pbam", "property": "relaxed structure and formation energy", "method": {"name": "r²SCAN", "program": "dft", "known_error": "On alloys and other crystals with few anions or none in our tests, it missed measured formation enthalpies by 0.05 eV per atom and volumes by 1.5% on average. Its competing phases and elements may have used any of our builds. Put on one zero, their energies agreed within 0.13 meV per atom in nine of ten, but about one magnetic run in fifty ended in another state."}, "notes": ["The values with spin–orbit coupling rest on a further run, with no atom moved and the spins started along c. All the others leave it out.", "The hull is built from a list of measured and predicted phases of these elements, in the same method. Most of those were relaxed by a learned potential and then loosely by DFT, which in a few left the potential's cell as it was.", "The states at the Fermi level are averaged over about 0.1 eV.", "A label such as La1 counts that element's sites, in the structure's order.", "Our list of phases has no other structure of this formula, so none was compared.", "r²SCAN puts grey tin, the reference for Sn, about 0.1 eV per atom too far below white tin, the metal (against the real difference in Mehl et al., arXiv:2010.07168). So a metal's formation energy can be about 0.1 eV too high for each Sn atom, as our fit to measured intermetallics also finds, with a wide scatter. That changes its energy above the hull only where elemental Sn is a competing phase.", "r²SCAN can give a metal moments that are too large, or that the real one lacks, and can choose the wrong order."], "structure": {"cell": {"a": 8.627, "b": 13.323, "c": 4.449}, "sites": [["La", "2a", 0, 0, 0], ["La", "4g", 0.1664, 0.2935, 0], ["La", "4h", 0.162, 0.5579, 0.5], ["Sn", "4h", 0.0519, 0.8256, 0.5], ["C", "4g", 0.0403, 0.4559, 0]], "relaxed_in": "r²SCAN", "before_relaxation": {"source": "a calculated one from the Open Quantum Materials Database", "space_group": "Pbam", "cell": {"a": 8.591, "b": 13.277, "c": 4.45}, "sites": [["La", "2a", 0, 0, 0], ["La", "4g", 0.1683, 0.293, 0], ["La", "4h", 0.162, 0.5578, 0.5], ["Sn", "4h", 0.0501, 0.8256, 0.5], ["C", "4g", 0.0398, 0.4554, 0]]}}, "values": {"formation_energy_eV_per_atom": -0.639, "energy_above_hull_meV_per_atom": 5, "cohesive_energy_eV_per_atom": 5.24, "band_gap_eV": 0.0, "states_at_fermi_level_per_eV_per_atom": 0.29, "unenhanced_sommerfeld_coefficient_mJ_per_K2_per_mol_of_atoms": 0.69, "density_g_per_cm3": 6.21, "volume_Å3_per_atom": 28.41, "magnetic_order": "antiferromagnetic", "kind_of_order_is_decided_in_this_method": true, "net_moment_μB_per_formula_unit": 0.0, "formation_energy_with_spin_orbit_eV_per_atom": -0.642, "band_gap_with_spin_orbit_eV": 0.0, "states_at_fermi_level_with_spin_orbit_per_eV_per_atom": 0.29, "dimensions_of_bonding": 3, "is_polar": false, "nearest_neighbours_Å": {"C–C": 1.36, "La–C": 2.42, "La–Sn": 3.25}, "neighbours": {"La1": "4 Sn at 3.25 Å and 6 La (4 at 3.75 and 2 at 3.98 Å)", "La2": "1 C at 2.42 Å, 4 Sn at 3.32 Å and 1 La at 3.98 Å", "La3": "4 C (2 at 2.81 and 2 at 2.83 Å), 3 La (1 at 3.19 and 2 at 3.75 Å) and 3 Sn (1 at 3.69, 1 at 3.70 and 1 at 3.96 Å)", "Sn": "9 La at 3.25 to 3.96 Å", "C": "1 C at 1.36 Å and 5 La (1 at 2.42, 2 at 2.81 and 2 at 2.83 Å)"}, "lowest_mixture_of_other_formulas": [{"formula": "La3SnC", "space_group": "Pm-3m", "share_of_atoms": 0.604, "formation_energy_eV_per_atom": -0.616, "structure_is_from": "the Materials Project"}, {"formula": "La4Sn3", "space_group": "I-43d", "share_of_atoms": 0.237, "formation_energy_eV_per_atom": -0.931, "structure_is_by_analogy": true}, {"formula": "La4C7", "space_group": "P2_1/c", "share_of_atoms": 0.159, "formation_energy_eV_per_atom": -0.325, "structure_is_by_analogy": true}], "energy_above_that_mixture_meV_per_atom": 5}, "notes_on_the_results": {"notes": ["DFT reaches this structure both by itself and after a learned potential has taken the relaxation's first steps. No distortion of lower symmetry was looked for, except any that an order of spins or orbitals brings, so the crystal may be unstable against one.", "Through its 1 C, La2 shares corners with 4 La (La–C–La 103 to 105°). Through its 4 C, La3 shares a face with 1 La, edges with 4 La, and corners with 4 La (La–C–La 103 to 105°). That count leaves out Sn.", "The formation energy is relative to double hcp La, grey Sn and graphite.", "The relaxed crystal is itself among the listed phases, one built by analogy with a form of La₅Ge₂C₂.", "It has no gap, as the valence and conduction bands overlap, by at least 0.23 eV.", "With spin–orbit coupling it has no gap, as the valence and conduction bands overlap by at least 0.23 eV. Without it there is none, as they overlap by at least 0.23 eV. The two overlaps come from different k-points, so a change in them needn't all be the coupling's."]}, "run_times": {"relaxation_and_ground_state": ["The learned potential PET-MAD, first guess at the structure, which DFT may not use (18 atoms): 11 s on 4 vCPUs (Intel Xeon).", "r²SCAN single point, 2 runs (18 atoms, spin-polarised): 35 s (16 k-points) and 42 s (24 k-points) on 4 vCPUs (AMD EPYC).", "r²SCAN single point, 12 runs: from 12 s (18 atoms, 135 k-points, light settings) to 64 s (36 atoms, 75 k-points, spin-polarised, light settings) on 16 vCPUs (AMD EPYC), summing to 7.0 min.", "r²SCAN relaxation, 2 runs (18 atoms, spin-polarised): 25 s (36 k-points, 4 steps) and 50 s (72 k-points, 6 steps) on 16 vCPUs (AMD EPYC).", "r²SCAN single point with band energies, 3 runs (36 atoms, 90 k-points, spin-polarised): from 83 s (bands at 14 k-points) to 3.1 min (bands at 70 k-points) on 16 vCPUs (AMD EPYC), summing to 6.4 min.", "r²SCAN single point with density of states (36 atoms, 24 k-points, 192-point k-mesh for the density of states, spin-polarised): 1.8 min on 16 vCPUs (AMD EPYC).", "r²SCAN+SOC single point with density of states (36 atoms, 24 k-points, 192-point k-mesh for the density of states): 46 min on 16 vCPUs (AMD EPYC).", "r²SCAN+SOC single point with band energies (36 atoms, 24 k-points, bands at 15 k-points): 3.6 min on 16 vCPUs (AMD EPYC).", "Together these used 18 vCPU-hours."]}}